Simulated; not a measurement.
{"formula": "K3V5O14", "space_group": "P31m", "property": "lattice thermal conductivity", "of": {"temperature_K": 300}, "method": {"name": "the phonons' Boltzmann equation with three-phonon, four-phonon and isotope scattering, and wave-like tunnelling between branches, on forces from r²SCAN", "program": "The DFT code, phono3py 4.13 and FourPhonon 1.3, with our own scripts for the force constants", "known_error": "In our tests near 300 K, some in PBEsol, crystals that were too anharmonic for this method or had imaginary modes came out at 0.3 to 4 times the measured value."}, "notes": ["An element's sites are numbered in the order in which the structure lists them.", "Wavevectors q are in the reciprocal axes of the conventional cell.", "The remaining notes are on the crystal's structure and ground state.", "In our tests on thirteen oxides of pentavalent V, the gap in r²SCAN was from 13% narrower than the measured one to 30% wider, and more often wider."], "caution": "Some of these results are doubtful; see the notes after them.", "structure": {"cell": {"a": 8.645, "c": 5.063}, "sites": [["K", "3c", 0.3909, 0, 0], ["V", "2b", "1/3", "2/3", 0.4677], ["V", "3c", 0.7712, 0, 0.4791], ["O", "2b", "1/3", "2/3", 0.7893], ["O", "3c", 0.1685, 0, 0.4097], ["O", "3c", 0.7512, 0, 0.7929], ["O", "6d", 0.1684, 0.7071, 0.3498]], "relaxed_in": "r²SCAN", "starting_structure": "a measured one from the Crystallography Open Database"}, "values": {"conductivity_W_per_m_K": null}, "ground_state": {"method": "r²SCAN", "program": "dft", "energy_above_hull_meV_per_atom": 0, "magnetic_order": "none"}, "notes_on_the_results": {"notes": ["The conductivity isn't settled, since the calculation gives its phonons a mean width of 9.0% of their frequencies, which is too wide for the method, whose limit is 8%. That width may be the method's error, since the crystal has stiff bonds, with phonons up to 1059 cm⁻¹, and where such bonds swing, as in a molecular ion, this method can overstate four-phonon scattering. Without four-phonon scattering, whose calculated rates are unsure once they are so high, the mean width would be 4.5%. The fitted force constants give no imaginary phonon.", "The solution itself came to 1.03 W/(m K), as a mean over directions. That and the figures below may be far off, and count as no values. In our tests, crystals that were too anharmonic mostly came out at 0.4 to 0.9 times their measured conductivities, but CuI at 4 times. The force constants were fitted to the forces in 64 randomly displaced supercells, with Born charges found by perturbation theory with r²SCAN.", "By direction, the solution came to 1.30 W/(m K) in the plane of a and b, and 0.48 along c.", "The heat capacity is 2.09 MJ/(m³ K). In displacements as large as classical thermal motion's, the cubic forces are 15% of the harmonic ones. The strongest bonds set that figure, which says little of a loosely held atom. Over all the modes, most of which carry little heat, the phonons' widths are on average 9.0% of their frequencies, and would be 4.5% without four-phonon scattering. Four-phonon collisions make 32% of the scattering of those that carry the heat.", "Half of the heat is carried by phonons below 127 cm⁻¹, and nine tenths below 743, in a spectrum that reaches 1059 and whose widest gap runs from 543 to 663. Half is carried by free paths of over 1.1 nm, in modes that hold 3.4% of the heat capacity. Half is carried by phonons that are faster than 2.1 km/s, and half by those that live longer than 0.52 ps. These medians follow whichever modes still carry the heat, so more scattering can raise them. Those figures are of the mean over directions. In the worst one, half of the heat is carried by modes that hold 0.58% of the heat capacity, and the carriers' velocities have a median component that way of 1.7 km/s, and their lifetimes a median of 0.91 ps. In the best, those are 2.1%, 1.8 km/s and 0.49 ps.", "By frequency, in steps of 100 cm⁻¹ from zero, the shares of the heat are 44, 20, 11, 9, 3, 1, 1, 5 and 4%, with 2% above 900. By branch, counted from the lowest at each wavevector, the first 6 carry 15, 16, 8, 1, 1 and 1%, and the other 60 together 58%.", "These are the 8 modes with the largest shares of the heat on this mesh of 275 wavevectors, each with its number of equivalent wavevectors, its frequency, speed and lifetime, and their joint share: branch 1 at q = (1/5, 0, 1/11), ×12, 19 cm⁻¹, 2.6 km/s, 3.4 ps, 5.3%; branch 2 at q = (1/5, 0, 1/11), ×12, 29 cm⁻¹, 2.7 km/s, 2.3 ps, 3.7%; branch 2 at q = (1/5, 0, 0), ×6, 26 cm⁻¹, 2.8 km/s, 2.8 ps, 3.2%; branch 3 at q = (0, 0, 1/11), ×2, 22 cm⁻¹, 3.5 km/s, 7.4 ps, 2.8%; branch 3 at q = (1/5, 0, 0), ×6, 53 cm⁻¹, 3.9 km/s, 1.3 ps, 2.7%; branch 1 at q = (1/5, 0, 0), ×6, 22 cm⁻¹, 2.6 km/s, 2.7 ps, 2.5%; branch 57 at q = (1/5, 0, 2/11), ×12, 786 cm⁻¹, 13 km/s, 0.24 ps, 2.0%; branch 1 at q = (1/5, 0, 2/11), ×12, 26 cm⁻¹, 2.1 km/s, 2.3 ps, 1.7%. The modes nearest Γ also stand for the longer waves that the mesh misses, so their shares, and those of the lowest frequencies, depend on the mesh. The four-phonon rates are sampled at random, so the lifetime and share of a mode that is scattered mostly that way can be far off.", "It would be 27% higher without four-phonon scattering, the same with one isotope of each element, and the same by relaxation times, which treat every collision as resisting the flow. Tunnelling between modes gives 61% of it, or 0.63 W/(m K), which is left out of the shares of the heat above. Our own correction for the longest sound waves, which phono3py's mesh samples poorly, gives 3% of the conductivity. In grains of 100 nm, whose walls scatter every phonon, it is 1.01 W/(m K), or 98% as much. That includes 0.63 W/(m K) of tunnelling, which was calculated again with the walls' scattering added to the modes' widths. Of the heat in those grains, tunnelling aside, half is carried below 136 cm⁻¹ and nine tenths below 745, and the lowest three branches carry 37%. With tunnelling, the conductivity within such a grain is 1.29 W/(m K) along a, 1.29 along b and 0.46 along c. Tunnelling isn't calculated again for the mean values without four-phonon scattering and with one isotope of each element, but is held at 0.63 W/(m K).", "By the fitted force constants, the lowest optical mode at Γ is 66 cm⁻¹, with 45% of its kinetic energy on K, 39% on O (18% on O2 and 13% on O3) and 16% on V (11% on V2); and the lowest mode of the waves that double the cell, at L, is 33 cm⁻¹, with 50% of its kinetic energy on O (26% on O2 and 19% on O3), 35% on V (35% on V2) and 15% on K. Under 40 cm⁻¹ the fit can be off by tens of cm⁻¹, and can hide a weak instability. A mode can be low because its atoms are heavy, so these shares needn't show which atom is held most loosely.", "At 300 K its phonons are strongly damped. Heat then also shifts their frequencies, which is left out, and can change the value by a third or more. The widths and the four-phonon share may be too high, and the conductivity too low, since the crystal has stiff bonds, with phonons up to 1059 cm⁻¹, and where such bonds swing, as in a molecular ion, this method can overstate four-phonon scattering.", "A separate calculation of its harmonic spectrum, by frozen waves, found no imaginary mode at its own wavevectors."]}, "run_times": {"this_property": ["Drawing of randomly displaced supercells: 2 s on 4 vCPUs (AMD EPYC).", "r²SCAN single point, 66 runs: from 7 s (66 atoms, 4 k-points) to 36 s (110 atoms, 2×2×2 k-mesh) on 16 vCPUs, summing to 16 min.", "r²SCAN single point, 2 runs (88 atoms, 2 k-points): 27 to 28 s each on 4 vCPUs (AMD EPYC).", "r²SCAN DFPT permittivity and Born charges with their ground state (22 atoms, 48 k-points, further k-points of its own for the field's response): 20 s on 16 vCPUs (AMD EPYC).", "phono3py and FourPhonon, phonon Boltzmann transport with three-phonon scattering and randomly sampled four-phonon processes, after a fit of force constants to given forces (22 atoms, 275 three-phonon q-points): 4.0 min on 16 vCPUs (Intel Xeon).", "Together these used 5.6 vCPU-hours."]}}